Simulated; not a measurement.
{"formula": "CrP4O12", "space_group": "P2_1", "property": "Bader charges", "method": {"name": "r²SCAN+U (U = 1 eV on Cr), with Bader's analysis of the density", "program": "our DFT code", "known_error": "In our tests on over 100 crystals, our DFT code's and VASP's mean charges of an element differed by 0.01 e in the median, and by about 0.3 e at most, in perchlorates, where our DFT code's match a calculation with all the electrons."}, "notes": ["Sites are numbered by element in the order of the structure's list, and are given only where an element's atoms differ by 0.05 e or more.", "A Bader charge is not an oxidation state: in a salt it's usually smaller, and in an alloy it also counts how the atoms share the space.", "Our own script averages the atoms' charges, and gives any maximum of the density on a bond between two like atoms of a non-metal or metalloid to those atoms.", "The remaining notes are on the crystal's structure and ground state.", "r²SCAN+U can choose the wrong magnetic order, or give one to a crystal that really has none."], "caution": "The crystal's structure or ground state is in some doubt; see the notes after the results.", "structure": {"cell": {"a": 5.076, "b": 13.355, "c": 7.351, "beta": 101.32}, "sites": [["Cr", "2a", 0.0027, -0.0011, 0.0082], ["P", "2a", 0.2826, 0.5918, 0.364], ["P", "2a", 0.3788, 0.9476, 0.4013], ["P", "2a", 0.472, 0.363, 0.9313], ["P", "2a", 0.4756, 0.1359, 0.9434], ["O", "2a", 0.1308, 0.6819, 0.3876], ["O", "2a", 0.126, 0.5081, 0.2442], ["O", "2a", 0.1433, 0.9924, 0.2629], ["O", "2a", 0.1981, 0.378, 0.9765], ["O", "2a", 0.2055, 0.1213, 0.9932], ["O", "2a", 0.2956, 0.5791, 0.942], ["O", "2a", 0.3268, 0.8971, 0.5653], ["O", "2a", 0.3036, 0.923, 0.9592], ["O", "2a", 0.419, 0.5415, 0.553], ["O", "2a", 0.448, 0.7501, 0.0317], ["O", "2a", 0.4541, 0.378, 0.7165], ["O", "2a", 0.4595, 0.1143, 0.7303]], "relaxed_in": "r²SCAN+U (U = 1 eV on Cr)", "starting_structure": "a calculated one from the Materials Project"}, "values": {"mean_charges_e": {"Cr": 2.18, "P": 3.88, "O": -1.47}, "charges_of_unlike_sites_e": {"P1": 3.85, "P2": 3.84, "P3": 3.91, "P4": 3.9, "O1": -1.42, "O2": -1.32, "O3": -1.38, "O4": -1.42, "O5": -1.43, "O6": -1.46, "O7": -1.45, "O8": -1.45, "O9": -1.58, "O10": -1.6, "O11": -1.59, "O12": -1.58}, "mean_basin_volumes_Å3": {"Cr": 6.8, "P": 2.9, "O": 16.3}}, "ground_state": {"method": "r²SCAN+U", "program": "our DFT code", "energy_above_hull_meV_per_atom": 65, "magnetic_order": "ferromagnetic", "kind_of_order_is_decided_in_this_method": false}, "notes_on_the_results": {"notes": ["The basins leave out 12% of the cell, where the density is under 0.001 electrons per bohr³.", "The remaining notes are on the crystal's structure and ground state.", "The magnetic order is undecided, since the lowest states are too close to rank with confidence.", "In our tests on oxides of tetravalent or pentavalent Cr, so narrow a gap in r²SCAN with a U was typically a quarter of HSE06's. So it may be several times too narrow, though the only one that we could set against measurement was too wide."]}, "run_times": {"this_property": ["Our DFT code, r²SCAN+U single point with Bader charges (34 atoms, 80 k-points, spin-polarised): 92 s on 16 vCPUs (AMD EPYC)."]}}